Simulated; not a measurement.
{"formula": "Rb2K3PuO6", "space_group": "C2/m", "property": "orbital make-up of the electronic states", "method": {"name": "r²SCAN+U (U = 1 eV on Pu), with Löwdin's projections of the states", "program": "dft", "known_error": "We haven't tested it with a U on an f shell, and without a U another choice of orbitals often changes a share by 10 to 60% of itself, and typically moves a centre by 0.1 eV, or by 0.3 for an early metal's d and 0.7 for a metal's p."}, "notes": ["The DFT code projects the states on free atoms' orbitals, made orthogonal by Löwdin's method, and our own script averages over energy, so counts and shares are approximate.", "A shell's centre is the mean energy of the middle 80% of its filled states, over all its element's atoms, and its marks are the means around their 10% and 90% points. Its count includes its share of the bonds, so a formally empty shell has one too.", "What a shell has below the lowest energy that is counted, as in the 2s bands of N, O and F, is left out, so its count can be short.", "Energies are from the valence-band top, and states are counted down to −12 eV, or −17 for Rb 4p and K 3p. A shell may have gaps between its marks, so its centre is a mean and needn't be a level. Weight in a distant band can pull a mark far out, and the centre too.", "The U lowers the filled states of the shell that it acts on and raises the empty ones, so these figures depend on its size.", "In reality the 5f states of Pu are much changed by spin–orbit coupling and by correlation, which are left out, so their figures are only a rough guide.", "The shares of the highest filled and the lowest empty state are means over any states that are degenerate with them. Those within 0.3 eV can differ, since a flatter band nearby can outweigh that state.", "The rest of the states lies in shells that aren't named, such as most elements' outer s, or in no orbital, as between the atoms. Most metals' empty p shells aren't projected on, so their neighbours' counts and shares take in part of that weight.", "The d shell of Pu is wide enough to take in part of the neighbours' states, so its weight in the filled states can be too high.", "These states are calculated without spin–orbit coupling, which would split Rb 4p.", "The remaining notes are on the crystal's structure and ground state.", "With spin–orbit coupling a gap in r²SCAN+U is usually too narrow, so it needn't be nearer the real one than the gap without.", "r²SCAN+U can choose the wrong magnetic order, or give one to a crystal that really has none."], "caution": "The crystal's structure or ground state is in some doubt; see the notes after the results.", "values": {"filled_shells": {"Rb 4p": {"electrons_per_atom": 5.9, "centre_eV": -9.43, "lower_mark_eV": -9.6, "upper_mark_eV": -9.2}, "K 3p": {"electrons_per_atom": 6.0, "centre_eV": -12.49, "lower_mark_eV": -12.7, "upper_mark_eV": -12.2}, "Pu 6d": {"electrons_per_atom": 1.7, "centre_eV": -2.43, "lower_mark_eV": -3.2, "upper_mark_eV": -2.2}, "Pu 5f": {"electrons_per_atom": 4.7, "centre_eV": -1.42, "lower_mark_eV": -2.1, "upper_mark_eV": -0.6}, "O 2p": {"electrons_per_atom": 4.8, "centre_eV": -1.33, "lower_mark_eV": -2.6, "upper_mark_eV": -0.2}}, "shares_within_0.3_eV_of_the_valence_band_top_percent": {"O 2p": 89, "Pu 5f": 4, "the rest": 7}, "shares_within_0.3_eV_of_the_conduction_band_bottom_percent": {"Pu 5f": 76, "O 2p": 20, "the rest": 4}, "shares_of_the_highest_filled_state_percent": {"O 2p": 83, "Pu 5f": 7, "the rest": 10}, "shares_of_the_lowest_empty_state_percent": {"Pu 5f": 76, "O 2p": 18, "the rest": 6}, "other_spins_edge_below_the_valence_band_top_eV": 0.06, "other_spins_edge_above_the_conduction_band_bottom_eV": 0.25, "top_and_bottom_have_opposite_spins": true}, "structure": {"cell": {"a": 6.743, "b": 11.562, "c": 6.342, "beta": 111.77}, "sites": [["Rb", "4g", 0, 0.1668, 0], ["K", "2c", 0, 0, 0.5], ["K", "4h", 0, 0.3376, 0.5], ["Pu", "2b", 0, 0.5, 0], ["O", "4i", 0.322, 0, 0.1924], ["O", "8j", 0.1902, 0.3764, 0.2049]], "relaxed_in": "r²SCAN+U (U = 1 eV on Pu)", "starting_structure": "a calculated one from the Alexandria database"}, "ground_state": {"method": "r²SCAN+U", "program": "dft", "energy_above_hull_meV_per_atom": 11, "magnetic_order": "ferromagnetic", "kind_of_order_is_decided_in_this_method": false}, "notes_on_the_results": {"notes": ["The highest energy at which Rb 4p holds most of the states is −9.10 eV, and the next band begins 6.20 eV above that. The highest energy at which K 3p holds most of the states is −12.05 eV, and the next band begins 2.40 eV above that.", "The remaining notes are on the crystal's structure and ground state.", "The ground state's moments on plutonium are the spins alone, without the orbital moments that spin–orbit coupling brings. The real moments on plutonium, and their order, may be quite different, or they may vanish.", "The magnetic order is undecided, since the lowest states are too close to rank with confidence.", "The electrons with a U may settle in several states, and this is the lowest that a search found in this cell."]}, "run_times": {"this_property": ["r²SCAN+U single point with density of states (12 atoms, 5×5×5 k-mesh, 10×10×10 k-mesh for the density of states, spin-polarised): 1.8 min on 16 vCPUs (Intel Xeon)."]}}